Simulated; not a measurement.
{"formula": "TaRu2Zn", "space_group": "P4/mmm", "property": "plasma frequency and Fermi velocity", "method": {"name": "r²SCAN", "program": "The DFT code and BoltzTraP2 26.3.1", "known_error": "In our tests on 28 metals, its plasma frequencies missed the measured ones by 13% in the median and were mostly too high, most of all in the magnets Fe and FeSn, at 1.7 and 2.6 times the measured."}, "notes": ["BoltzTraP2 interpolated the bands from 756 irreducible k-points. The sums over the Fermi surface are at 300 K, without spin–orbit coupling. The plasma frequency is Drude's, unscreened. All electrons are taken to have one mean free path λ, which isn't calculated. Correlations that make electrons heavier are left out."], "structure": {"cell": {"a": 4.265, "c": 3.174}, "sites": [["Ta", "1a", 0, 0, 0], ["Ru", "2e", 0, 0.5, 0.5], ["Zn", "1c", 0.5, 0.5, 0]], "relaxed_in": "r²SCAN", "starting_structure": "a calculated one from the Open Quantum Materials Database"}, "values": {"plasma_frequency_eV": 4.78, "rms_fermi_velocity_1e5_m_per_s": 4.73, "resistivity_times_mean_free_path_1e-16_ohm_m2": 11.3, "lowest_plasma_frequency_eV": 4.23, "highest_plasma_frequency_eV": 5.74, "resistivity_times_mean_free_path_along_best_axis_1e-16_ohm_m2": 8.95, "resistivity_times_mean_free_path_along_worst_axis_1e-16_ohm_m2": 13.0}, "ground_state": {"method": "r²SCAN", "program": "dft", "energy_above_hull_meV_per_atom": 62, "magnetic_order": "none"}, "notes_on_the_results": {"notes": ["The plasma frequency is 4.23 eV in the ab plane and 5.74 along c, with a root mean square of 4.78. On their own k-mesh, these sums have 0.57 states per eV and atom at the Fermi level.", "The resistivity times λ is 13.0 × 10⁻¹⁶ Ω m² in the ab plane and 8.95 along c, with a harmonic mean of 11.3.", "The remaining notes are on the crystal's structure and ground state.", "The crystal lies 62 meV per atom above another structure of this formula, one from OQMD in space group P4/mmm too but with its atoms arranged differently."]}, "run_times": {"this_property": ["r²SCAN single point with band energies, 5 runs (4 atoms, 768 k-points): from 8 s (bands at 135 k-points) to 19 s (bands at 756 k-points) on 4 vCPUs (Intel Xeon), summing to 64 s.", "BoltzTraP2, band interpolation and Boltzmann transport, 3 runs (4 atoms, 5 bands): from 6 s (315 irreducible k-points) to 8 s (756 irreducible k-points) on 4 vCPUs (AMD EPYC), summing to 21 s.", "Together these used 5.7 vCPU-minutes."]}}